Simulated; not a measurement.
{"subject": "Diffusion of Cl as an interstitial along the Σ5 (310)[001] symmetric tilt boundary of TiN (rock salt)", "series": ["Interstitials diffusing along the Σ5 (310)[001] symmetric tilt boundary of TiN (rock salt), in which the moving element changes", "Diffusion of Cl as an interstitial along grain boundaries of TiN (rock salt), in which the boundary changes"], "method": "Plane-wave PAW r²SCAN, at a cutoff of 510 eV, with no spin–orbit coupling, zero-point energy, tunnelling or entropy. The periodic cell has 152 sites and one defect, 7.9 Å from its images. Its size is fixed, as are the atoms at its second boundary, 13.4 Å away. The perfect crystal's cell has 128 sites, and meshes that are about as dense. The perfect crystal's lowest form was also relaxed in r²SCAN in a cell of 432 sites. That changes its lowest energy by -0.20 eV in r²SCAN, and the segregation energies count from there. PBEsol and RPBE take r²SCAN's change. The perfect crystal's barriers are still the smaller cell's. A learned potential proposed the defect's forms and the hops between them, some of several atoms at once, within about 4.5 Å of the boundary. An optimiser of ours then relaxed on r²SCAN's forces the forms that might be lowest, and the forms and saddles of the lowest routes, aiming at 0.03 eV/Å, on 6 k-points and with a Gaussian smearing of 0.25 eV. Those runs had no spin. For some lesser hop it found only a path that stays under the route's top, and no saddle. Hops in which atoms pass from site to site in a ring round the cell were left out. Each relaxed hop was traced from end to end, in steps that move no atom by more than about 1 Å, so a short one may have no points but its ends and its top. No frequencies were calculated. Each energy is a single point on 36 k-points, with a search for lower electronic states, extrapolated from a smearing of 0.15 eV. There the program solves a few k-points and interpolates to the rest, and the search's trials take a coarser mesh. The other methods are such single points on r²SCAN's deciding structures, on 36 k-points, scaled to their own volume of TiN: PBEsol (480 eV, lengths × 0.9931) and RPBE (480 eV, lengths × 1.01). Lengths, charges and moments are r²SCAN's. A route is a chain of hops that carries Cl on without end, at least partly along the named direction, and its migration barrier is its highest point over that defect's lowest form. Each migration barrier counts from the lowest state in its own cell, so where the boundary binds the mover it can have a higher one than the crystal and still carry more.", "known_errors": "In random cases without a gap, a second search, twice as hard and on another potential, changed the easiest direction's value by 0.03 eV on average (2% of the mean value), and by over 0.1 eV in 4 of 32, and the other direction's by 0.02 eV on average (1% of the mean value), and by over 0.1 eV in 3 of 32. In tests, mostly of metals' grain boundaries, a new search in a cell of about twice the area changed the easiest direction's value by 0.15 eV on average (8% of the mean value), and by over 0.1 eV in 7 of 12, and the other direction's by 0.13 eV on average (6% of the mean value), and by over 0.1 eV in 3 of 11. One ordered boundary or interface at 0 K isn't a real one, which is more disordered and has many routes. ", "lab_check": "Too few measurements could be compared to pass or fail our migration barriers in conducting compounds. The mean error of r²SCAN was 1.56 eV for 3 loosely measured activation energies of guests in films of TiN (205% of their size, with all of ours too high). Such measurements disagree widely, and a film may have open gaps between its grains.", "clean_boundary": {"method": "r²SCAN", "crystal": "rock salt", "sigma": 5, "disorientation_deg": 36.87, "energy_J_m2": 1.994, "excess_volume_A": 0.64, "work_of_separation_J_m2": 2.0, "roomiest_hole_radius_A": 2.1, "roomiest_hole_radius_in_the_bulk_A": 1.83, "repeat_in_coincidence_cells": 1, "found_by": "A search of 609 trials on interatomic potentials, ranked by the learned PET-MAD, varied the grains' slide, the boundary's number of atoms and its repeat, at the crystal's composition. r²SCAN relaxed the lowest candidates, and this is the lowest of those that ended soundly, or the simplest that ties with it. Another form lies within 3% of its energy."}, "doubts": ["Some of these results are doubtful; see the notes after them."], "in_the_perfect_crystal": [{"defect": "Cl as an interstitial", "searched": {"PET-MAD": {"starts": 22, "forms": 5, "paths": 377}, "r²SCAN": {"forms": 5, "paths": 12, "further_tops_looked_at": 3}}, "forms": [{"form": "A", "Cl": {"neighbours_A": {"Ti": [2.32, 2.32, 2.36, 2.36, 2.45, 2.45], "N": [2.36]}, "next_atom_beyond_those_A": 2.9, "Voronoi_volume_A3": 12.0, "Bader_charge_e": -0.83}, "antisites": ["Cl on N"], "atoms_between_sites": ["N"], "over_the_lowest_form_eV": {"r²SCAN": 0.0}}, {"form": "B", "Cl": {"neighbours_A": {"Ti": [2.35, 2.37, 2.37, 2.38, 2.4, 2.41]}, "next_atom_beyond_those_A": 2.68, "Voronoi_volume_A3": 12.4, "Bader_charge_e": -0.86}, "antisites": ["Cl on N"], "over_the_lowest_form_eV": {"r²SCAN": 0.08}}, {"form": "C", "Cl": {"neighbours_A": {"Ti": [2.24, 2.24, 2.24], "N": [2.24]}, "next_atom_beyond_those_A": 2.5, "Voronoi_volume_A3": 11.6, "Bader_charge_e": -0.81}, "antisites": ["Cl on N"], "atoms_between_sites": ["N"], "host_atoms_well_off_their_sites": 1, "over_the_lowest_form_eV": {"r²SCAN": 0.93}}, {"form": "D", "Cl": {"neighbours_A": {"N": [1.6]}, "next_atom_beyond_those_A": 2.19, "Voronoi_volume_A3": 10.2, "Bader_charge_e": -0.32}, "antisites": ["Cl on N"], "atoms_between_sites": ["N"], "host_atoms_well_off_their_sites": 1, "over_the_lowest_form_eV": {"r²SCAN": 2.29}}, {"form": "E", "Cl": {"neighbours_A": {"Ti": [2.16, 2.16, 2.16, 2.16], "N": [2.22, 2.22, 2.22, 2.22]}, "next_atom_beyond_those_A": 3.54, "Voronoi_volume_A3": 9.0, "Bader_charge_e": -0.62}, "over_the_lowest_form_eV": {"r²SCAN": 2.68}}], "main_hops": [{"hop": 1, "between_forms": ["A", "C"], "atoms_that_move_A": [["N", 1.31]], "N_at_the_top": {"neighbours_A": {"N": [1.73, 2.25, 2.25], "Ti": [1.86, 1.9, 1.9, 2.23], "Cl": [2.3]}, "next_atom_beyond_those_A": 3.21, "Voronoi_volume_A3": 7.3, "Bader_charge_e": -1.12}, "top_over_its_two_ends_eV": {"r²SCAN": [1.4, 0.48]}, "top_over_the_lowest_form_eV": {"r²SCAN": 1.4}}, {"hop": 2, "between_forms": ["C", "D"], "atoms_that_move_A": [["N", 0.88]], "N_at_the_top": {"neighbours_A": {"Cl": [1.7], "Ti": [1.94, 1.94, 1.94]}, "next_atom_beyond_those_A": 2.33, "Voronoi_volume_A3": 8.1, "Bader_charge_e": -1.13}, "top_over_its_two_ends_eV": {"r²SCAN": [1.38, 0.02]}, "top_over_the_lowest_form_eV": {"r²SCAN": 2.31}}, {"hop": 3, "between_forms": ["E", "D"], "atoms_that_move_A": [["Cl", 1.22]], "Cl_at_the_top": {"neighbours_A": {"N": [2.04, 2.36, 2.36, 2.36], "Ti": [2.14, 2.14, 2.14, 2.33]}, "next_atom_beyond_those_A": 3.09, "Voronoi_volume_A3": 9.8, "Bader_charge_e": -0.65}, "top_over_its_two_ends_eV": {"r²SCAN": [0.13, 0.53]}, "top_over_the_lowest_form_eV": {"r²SCAN": 2.81}}], "lowest_route_in_any_direction": {"hops_in_a_repeat": 8, "repeat_A": 3.0, "highest_hop": 3, "migration_barrier_eV": {"r²SCAN": 2.81, "PBEsol": 2.86, "RPBE": 2.58}}}], "at_the_boundary": [{"defect": "Cl as an interstitial", "searched": {"PET-MAD": {"starts": 77, "forms": 32, "paths": 851}, "r²SCAN": {"forms": 8, "paths": 8, "further_tops_looked_at": 8}}, "forms": [{"form": "A", "Cl": {"height_A": 0.45, "neighbours_A": {"Ti": [2.38, 2.41, 2.48, 2.53, 2.62], "N": [2.71]}, "next_atom_beyond_those_A": 3.02, "Voronoi_volume_A3": 15.5, "Bader_charge_e": -0.85}, "antisites": ["Cl on N"], "atoms_between_sites": ["N"], "host_atoms_well_off_their_sites": 1, "over_the_lowest_form_eV": {"r²SCAN": 0.0}}, {"form": "B", "Cl": {"height_A": 0.59, "neighbours_A": {"Ti": [2.37, 2.38, 2.44, 2.47, 2.55]}, "next_atom_beyond_those_A": 2.9, "Voronoi_volume_A3": 15.1, "Bader_charge_e": -0.82}, "antisites": ["Cl on N"], "atoms_between_sites": ["N"], "host_atoms_well_off_their_sites": 1, "over_the_lowest_form_eV": {"r²SCAN": 0.36}}, {"form": "C", "Cl": {"height_A": 0.39, "neighbours_A": {"Ti": [2.24, 2.29, 2.36, 2.43], "N": [2.3, 2.62, 2.62, 2.69, 2.73]}, "next_atom_beyond_those_A": 2.98, "Voronoi_volume_A3": 13.0, "Bader_charge_e": -0.73, "moment_muB": 0.01}, "over_the_lowest_form_eV": {"r²SCAN": 1.93}}, {"form": "D", "Cl": {"height_A": 0.58, "neighbours_A": {"Ti": [2.36, 2.41, 2.44, 2.44]}, "next_atom_beyond_those_A": 2.72, "Voronoi_volume_A3": 14.5, "Bader_charge_e": -0.78}, "antisites": ["Cl on N"], "atoms_between_sites": ["N", "N"], "host_atoms_well_off_their_sites": 2, "over_the_lowest_form_eV": {"r²SCAN": 2.54}}], "main_hops": [{"hop": 1, "between_forms": ["A", "C"], "atoms_that_move_A": [["N", 2.99], ["Cl", 2.46]], "Cl_at_the_top": {"height_A": 0.13, "neighbours_A": {"Ti": [2.23, 2.36, 2.38, 2.62, 2.77], "N": [2.43, 2.51, 2.57, 2.73, 2.83]}, "next_atom_beyond_those_A": 3.14, "Voronoi_volume_A3": 13.3, "Bader_charge_e": -0.76}, "top_over_its_two_ends_eV": {"r²SCAN": [2.51, 0.57]}, "top_over_the_lowest_form_eV": {"r²SCAN": 2.51}}, {"hop": 2, "between_forms": ["C", "B"], "atoms_that_move_A": [["Cl", 3.17], ["N", 2.84]], "Cl_at_the_top": {"height_A": 0.58, "neighbours_A": {"Ti": [2.26, 2.34, 2.47, 2.48], "N": [2.45, 2.52, 2.55, 2.63, 2.77]}, "next_atom_beyond_those_A": 2.92, "Voronoi_volume_A3": 13.2, "Bader_charge_e": -0.76}, "top_over_its_two_ends_eV": {"r²SCAN": [1.19, 2.76]}, "top_over_the_lowest_form_eV": {"r²SCAN": 3.12}}, {"hop": 3, "between_forms": ["B", "C"], "atoms_that_move_A": [["N", 2.73], ["Cl", 2.13]], "Cl_at_the_top": {"height_A": 0.58, "neighbours_A": {"Ti": [2.26, 2.34, 2.47, 2.47], "N": [2.45, 2.51, 2.55, 2.63, 2.77]}, "next_atom_beyond_those_A": 2.92, "Voronoi_volume_A3": 13.2, "Bader_charge_e": -0.76}, "top_over_its_two_ends_eV": {"r²SCAN": [2.76, 1.19]}, "top_over_the_lowest_form_eV": {"r²SCAN": 3.12}}, {"hop": 4, "between_forms": ["B", "C"], "atoms_that_move_A": [["N", 2.73], ["Cl", 2.13]], "Cl_at_the_top": {"height_A": 0.58, "neighbours_A": {"Ti": [2.26, 2.34, 2.47, 2.47], "N": [2.45, 2.51, 2.55, 2.63, 2.77]}, "next_atom_beyond_those_A": 2.92, "Voronoi_volume_A3": 13.2, "Bader_charge_e": -0.76}, "top_over_its_two_ends_eV": {"r²SCAN": [2.76, 1.19]}, "top_over_the_lowest_form_eV": {"r²SCAN": 3.12}}, {"hop": 5, "between_forms": ["B", "D"], "atoms_that_move_A": [["N", 2.27], ["N", 0.89]], "N_at_the_top": {"height_A": 0.79, "neighbours_A": {"Ti": [1.88, 1.92, 2.02]}, "next_atom_beyond_those_A": 2.34, "Voronoi_volume_A3": 10.4, "Bader_charge_e": -1.54}, "top_over_its_two_ends_eV": {"r²SCAN": [2.82, 0.63]}, "top_over_the_lowest_form_eV": {"r²SCAN": 3.18}}], "lowest_route_along_[001]": {"hops_in_a_repeat": 4, "repeat_A": {"[001]": 4.23, "[1-30]": 0.0}, "highest_hop": 5, "migration_barrier_eV": {"r²SCAN": 3.18, "PBEsol": 3.15, "RPBE": 2.85}}, "lowest_route_along_[1-30]": {"hops_in_a_repeat": 6, "repeat_A": {"[001]": 0.0, "[1-30]": 6.69}, "highest_hop": 4, "migration_barrier_eV": {"r²SCAN": 3.12, "PBEsol": 2.95, "RPBE": 2.69}}}], "result": {"in the perfect crystal": {"migration_barrier_eV": {"r²SCAN": 2.81, "PBEsol": 2.86, "RPBE": 2.58}}, "along [001]": {"migration_barrier_eV": {"r²SCAN": 3.18, "PBEsol": 3.15, "RPBE": 2.85}}, "along [1-30]": {"migration_barrier_eV": {"r²SCAN": 3.12, "PBEsol": 2.95, "RPBE": 2.69}}, "segregation_energy_eV_negative_if_bound": {"r²SCAN": -6.93, "PBEsol": -6.53, "RPBE": -6.34}, "easiest_top_over_the_lowest_state_in_the_perfect_crystal_eV": {"r²SCAN": -3.81, "PBEsol": -3.58, "RPBE": -3.65}, "easiest_direction_less_the_perfect_crystal_eV": {"r²SCAN": 0.31, "PBEsol": 0.1, "RPBE": 0.11}, "agreement": "The methods agree on the sign. In r²SCAN, PBEsol and RPBE the migration barrier is higher along the boundary. They span 0.21 eV, or 68% of the largest.", "with_the_segregation_energy_counted": {"about": "That difference plus the segregation energy is the change in the activation energy of the flux that this defect carries, while it's dilute and in equilibrium with the perfect crystal. A strongly bound one soon fills its sites, and then gains less. Another defect may carry more.", "easiest_direction_less_the_perfect_crystal_eV": {"r²SCAN": -6.62, "PBEsol": -6.44, "RPBE": -6.23}, "agreement": "The methods agree on the sign. In r²SCAN, PBEsol and RPBE that flux has a lower activation energy along the boundary. They span 0.39 eV, or 6% of the largest."}, "log10_rates": {"about": "The common logarithm of (kT/h) exp(−E/kT), per second, with that migration barrier as E. The prefactor is assumed, and entropies and correlation are left out, so it may be off by a few powers of ten. It's for a defect that is already there.", "at_100_C": {"easiest direction": {"r²SCAN": -29.2, "PBEsol": -27.0, "RPBE": -23.4, "spread": 5.8}, "perfect crystal": {"r²SCAN": -25.1, "PBEsol": -25.7, "RPBE": -22.0, "spread": 3.7}}, "at_400_C": {"easiest direction": {"r²SCAN": -10.2, "PBEsol": -8.9, "RPBE": -7.0, "spread": 3.2}, "perfect crystal": {"r²SCAN": -7.9, "PBEsol": -8.3, "RPBE": -6.2, "spread": 2.1}}}}, "structures": {"of": "Cl as an interstitial, at the boundary, relaxed in r²SCAN", "cell_A": [[4.2322, 6.6917, 0.0], [-4.2322, 6.6917, 0.0], [0.0, 0.0, 26.7021]], "boundary_at_z_A": 13.35, "symbols": "N Ti Ti N N Ti Ti N N Ti Ti N N Ti Ti N N Ti Ti N N Ti N Ti Ti N N Ti Ti N N Ti N Ti Ti N N Ti Ti N N Ti N Ti Ti N N Ti Ti N N Ti Ti N N Ti Ti N N Ti N Ti Ti N N Ti Ti N N Ti N Ti Ti N N Ti Ti N N Ti N Ti Ti N N Ti Ti N N Ti N Ti Ti N N Ti Ti N N Ti N Ti Ti N N Ti Ti N N Ti N Ti Ti N N Ti Ti N N Ti Ti N N Ti Ti N N Ti N Ti Ti N N Ti Ti N N Ti N Ti Ti N N Ti Ti N N Ti N Ti Ti N Cl", "lowest_form_A": [[2.12, 6.31, 0.65], [0.0, 6.26, 0.69], [2.12, 4.11, 1.06], [0.0, 4.24, 1.18], [0.0, 0.9, 25.52], [2.12, 0.76, 25.64], [0.0, 2.92, 26.01], [2.12, 2.97, 26.06], [2.12, 13.0, 0.65], [0.0, 12.96, 0.69], [2.12, 10.8, 1.06], [0.0, 10.93, 1.18], [0.0, 7.59, 25.52], [2.12, 7.46, 25.64], [0.0, 9.61, 26.01], [2.12, 9.66, 26.06], [2.1, 2.31, 2.07], [-0.01, 2.35, 2.11], [2.1, 0.32, 2.56], [-0.01, 0.29, 2.57], [2.1, 4.96, 3.24], [-0.02, 4.97, 3.26], [-0.02, 2.96, 3.97], [2.1, 2.98, 4.0], [-0.03, 0.9, 4.6], [2.09, 0.93, 4.61], [-0.03, 5.6, 5.26], [2.09, 5.62, 5.29], [-0.03, 3.58, 5.94], [2.08, 3.6, 5.96], [-0.04, 1.58, 6.61], [2.08, 1.58, 6.61], [2.08, 6.24, 7.26], [-0.04, 6.27, 7.26], [2.08, 4.21, 7.92], [-0.04, 4.24, 7.91], [2.07, 2.24, 8.63], [-0.06, 2.24, 8.63], [2.05, 0.23, 9.18], [-0.06, 0.2, 9.27], [2.07, 4.87, 9.97], [0.02, 4.83, 9.9], [-0.05, 2.86, 10.69], [2.07, 2.84, 10.75], [-0.08, 0.82, 11.17], [2.06, 0.85, 11.15], [-0.14, 5.59, 11.67], [1.92, 5.81, 12.4], [-0.0, 3.71, 12.68], [2.12, 3.56, 12.66], [4.69, -1.37, 13.79], [-0.17, 0.62, 14.1], [2.2, 2.85, 14.6], [0.04, 2.57, 14.6], [2.22, 4.5, 15.56], [0.03, 4.53, 15.43], [2.22, 6.48, 16.14], [0.06, 6.53, 16.15], [2.17, 1.82, 16.67], [0.06, 1.82, 16.7], [0.06, 3.8, 17.44], [2.14, 3.76, 17.48], [0.07, 5.83, 18.08], [2.17, 5.8, 18.1], [0.05, 1.12, 18.74], [2.16, 1.12, 18.77], [0.04, 3.1, 19.42], [2.16, 3.1, 19.44], [0.04, 5.1, 20.09], [2.15, 5.11, 20.08], [2.15, 0.42, 20.73], [0.04, 0.4, 20.77], [2.14, 2.43, 21.38], [0.03, 2.4, 21.43], [2.14, 4.39, 22.08], [0.02, 4.37, 22.1], [2.14, 6.43, 22.68], [0.02, 6.41, 22.72], [2.13, 1.7, 23.44], [0.02, 1.71, 23.43], [0.01, 3.7, 24.14], [2.13, 3.72, 24.15], [0.01, 5.75, 24.57], [2.13, 5.72, 24.61], [2.1, 9.0, 2.07], [-0.01, 9.05, 2.12], [2.11, 7.0, 2.56], [-0.01, 6.98, 2.56], [2.1, 11.65, 3.24], [-0.01, 11.66, 3.26], [-0.02, 9.65, 3.98], [2.1, 9.66, 4.0], [-0.02, 7.59, 4.6], [2.09, 7.62, 4.61], [-0.03, 12.29, 5.28], [2.09, 12.31, 5.29], [-0.03, 10.28, 5.94], [2.08, 10.29, 5.97], [-0.04, 8.28, 6.62], [2.08, 8.27, 6.62], [2.08, 12.94, 7.24], [-0.04, 12.96, 7.29], [2.06, 10.92, 7.97], [-0.05, 10.94, 7.95], [2.07, 8.92, 8.64], [-0.04, 8.96, 8.65], [2.07, 6.88, 9.24], [-0.05, 6.9, 9.23], [2.05, 11.57, 9.94], [-0.13, 11.57, 9.96], [-0.05, 9.58, 10.71], [2.07, 9.5, 10.71], [-0.07, 7.49, 11.11], [2.04, 7.52, 11.21], [-0.1, 12.36, 12.16], [2.05, 12.26, 11.75], [-0.03, 10.36, 12.62], [2.1, 10.35, 12.66], [2.19, 7.29, 14.07], [0.31, 7.22, 14.28], [2.13, 9.46, 14.48], [0.03, 9.33, 14.6], [2.17, 11.2, 15.52], [0.09, 11.17, 15.58], [2.16, 13.12, 16.2], [0.06, 13.21, 16.0], [2.17, 8.51, 16.74], [0.05, 8.54, 16.73], [0.06, 10.5, 17.44], [2.2, 10.44, 17.48], [0.03, 12.54, 18.06], [2.16, 12.49, 18.11], [0.04, 7.81, 18.75], [2.15, 7.8, 18.78], [0.05, 9.8, 19.4], [2.16, 9.8, 19.44], [0.04, 11.8, 20.08], [2.15, 11.8, 20.07], [2.15, 7.11, 20.73], [0.03, 7.1, 20.78], [2.15, 9.11, 21.39], [0.03, 9.09, 21.42], [2.14, 11.09, 22.08], [0.03, 11.06, 22.1], [2.14, 13.12, 22.69], [0.02, 13.1, 22.71], [2.13, 8.4, 23.44], [0.01, 8.4, 23.43], [0.01, 10.39, 24.14], [2.13, 10.41, 24.15], [0.01, 12.44, 24.57], [2.13, 12.41, 24.61], [2.21, 0.35, 13.8]], "top_of_the_easiest_route_A": [[2.12, 6.31, 0.65], [0.0, 6.26, 0.69], [2.12, 4.11, 1.06], [0.0, 4.24, 1.18], [0.0, 0.9, 25.52], [2.12, 0.76, 25.64], [0.0, 2.92, 26.01], [2.12, 2.97, 26.06], [2.12, 13.0, 0.65], [0.0, 12.96, 0.69], [2.12, 10.8, 1.06], [0.0, 10.93, 1.18], [0.0, 7.59, 25.52], [2.12, 7.46, 25.64], [0.0, 9.61, 26.01], [2.12, 9.66, 26.06], [2.13, 2.37, 2.09], [0.01, 2.4, 2.13], [2.13, 0.37, 2.55], [0.01, 0.36, 2.56], [2.13, 5.05, 3.25], [0.02, 5.05, 3.26], [0.02, 3.06, 3.98], [2.14, 3.08, 4.01], [0.03, 1.02, 4.59], [2.14, 1.05, 4.61], [0.03, 5.75, 5.27], [2.14, 5.77, 5.3], [0.03, 3.76, 5.92], [2.15, 3.77, 5.96], [0.03, 1.77, 6.6], [2.15, 1.76, 6.62], [2.16, 6.46, 7.26], [0.05, 6.47, 7.28], [2.16, 4.46, 7.91], [0.04, 4.47, 7.94], [2.16, 2.48, 8.62], [0.02, 2.51, 8.62], [2.18, 0.4, 9.2], [0.05, 0.47, 9.23], [2.17, 5.17, 9.99], [0.06, 5.17, 9.94], [0.02, 3.22, 10.6], [2.17, 3.12, 10.55], [0.06, 1.17, 11.09], [2.25, 1.04, 11.04], [0.07, 6.03, 12.09], [2.22, 6.04, 12.27], [-0.2, 4.16, 12.51], [2.74, 4.5, 13.18], [2.1, 0.19, 14.11], [-0.03, 0.29, 14.18], [2.11, 2.2, 14.95], [-0.09, 2.17, 14.89], [2.03, 4.16, 15.59], [-0.04, 4.12, 15.56], [2.06, 6.14, 16.01], [-0.04, 6.2, 16.04], [2.07, 1.51, 16.79], [-0.07, 1.52, 16.81], [-0.05, 3.54, 17.47], [2.06, 3.56, 17.55], [-0.05, 5.59, 18.06], [2.07, 5.58, 18.09], [-0.04, 0.88, 18.8], [2.08, 0.88, 18.76], [-0.04, 2.9, 19.45], [2.08, 2.89, 19.47], [-0.04, 4.92, 20.09], [2.08, 4.92, 20.1], [2.09, 0.25, 20.74], [-0.03, 0.23, 20.77], [2.09, 2.27, 21.42], [-0.03, 2.25, 21.45], [2.09, 4.27, 22.1], [-0.03, 4.24, 22.11], [2.1, 6.31, 22.71], [-0.02, 6.3, 22.73], [2.1, 1.61, 23.47], [-0.02, 1.62, 23.45], [-0.01, 3.64, 24.14], [2.1, 3.66, 24.15], [-0.01, 5.7, 24.59], [2.11, 5.66, 24.64], [2.13, 9.06, 2.08], [0.01, 9.1, 2.13], [2.13, 7.07, 2.55], [0.01, 7.05, 2.56], [2.13, 11.74, 3.24], [0.01, 11.74, 3.26], [0.02, 9.76, 3.98], [2.13, 9.78, 4.01], [0.02, 7.71, 4.59], [2.14, 7.74, 4.61], [0.03, 12.44, 5.26], [2.14, 12.46, 5.28], [0.03, 10.44, 5.93], [2.15, 10.46, 5.95], [0.04, 8.46, 6.61], [2.15, 8.45, 6.61], [2.16, 13.14, 7.23], [0.04, 13.16, 7.28], [2.16, 11.15, 7.89], [0.04, 11.16, 7.94], [2.16, 9.16, 8.6], [0.06, 9.2, 8.64], [2.18, 7.12, 9.24], [0.07, 7.16, 9.24], [2.17, 11.86, 9.88], [0.05, 11.87, 9.94], [0.04, 9.87, 10.68], [2.16, 9.86, 10.62], [0.09, 7.83, 11.11], [2.19, 7.89, 11.2], [0.13, 12.74, 11.98], [2.16, 12.85, 12.25], [0.16, 10.78, 12.49], [2.17, 10.71, 12.6], [2.1, 7.02, 14.08], [0.0, 6.95, 14.14], [2.05, 8.97, 14.83], [-0.05, 8.93, 14.67], [2.06, 10.88, 15.52], [-0.12, 10.82, 15.51], [2.08, 12.79, 16.02], [-0.05, 12.89, 16.04], [2.06, 8.23, 16.73], [-0.04, 8.21, 16.77], [-0.05, 10.24, 17.44], [2.06, 10.25, 17.51], [-0.04, 12.28, 18.06], [2.07, 12.26, 18.09], [-0.04, 7.58, 18.78], [2.06, 7.57, 18.76], [-0.04, 9.6, 19.43], [2.08, 9.59, 19.46], [-0.04, 11.61, 20.09], [2.08, 11.6, 20.1], [2.08, 6.95, 20.74], [-0.03, 6.93, 20.78], [2.09, 8.96, 21.42], [-0.03, 8.94, 21.44], [2.09, 10.96, 22.1], [-0.02, 10.93, 22.11], [2.1, 13.0, 22.71], [-0.02, 12.99, 22.73], [2.1, 8.3, 23.47], [-0.02, 8.31, 23.45], [-0.01, 10.33, 24.14], [2.1, 10.35, 24.15], [-0.01, 12.39, 24.59], [2.1, 12.35, 24.64], [1.3, 2.48, 12.78]]}, "notes_on_the_results": {"doubts": ["For Cl as an interstitial, at the boundary: its lowest form has an atom on another element's site, and might come apart. Such forms weren't sought systematically, so other cells may have one that was missed. In r²SCAN, at the relaxations' settings, it lies 1.89 eV under the lowest relaxed form with none, from which its barriers would be that much lower.", "For Cl as an interstitial, at the boundary: its route along [001] passes a form with an atom on another element's site, and such routes weren't sought systematically.", "For Cl as an interstitial, at the boundary: its route along [1-30] passes a form with an atom on another element's site, and such routes weren't sought systematically.", "For Cl as an interstitial, at the boundary: its lowest form also has N of the clean cell over 0.7 Å from any site, as when the guest pushes an atom aside or takes its place.", "For Cl as an interstitial, in the perfect crystal: its lowest form has an atom on another element's site, and might come apart. Such forms weren't sought systematically, so other cells may have one that was missed. In r²SCAN, at the relaxations' settings, it lies 2.63 eV under the lowest relaxed form with none, from which its barriers would be that much lower.", "For Cl as an interstitial, in the perfect crystal: its route in any direction passes a form with an atom on another element's site, and such routes weren't sought systematically.", "For Cl as an interstitial, in the perfect crystal: its lowest form also has N of the clean cell over 0.7 Å from any site, as when the guest pushes an atom aside or takes its place."]}, "run_times": ["search for forms and paths on the learned potential PET-MAD (153 atoms): 4,221 s on 16 vCPUs (Intel Xeon).", "r²SCAN relaxations of forms, paths and saddles in the DFT code, 8 runs (153 atoms): 33 to 188 s each on one H100.", "force constants on the learned potential PET-MAD, from which DFT's optimiser starts, 6 runs (153 atoms): 44 to 142 s each on 8 vCPUs (AMD EPYC, Intel Xeon).", "search for forms and paths on the learned potential PET-MAD, 21 runs (129 to 153 atoms): 2 to 2,477 s each on 8 vCPUs (AMD EPYC, Intel Xeon).", "r²SCAN single point, with a search for lower electronic states, in the DFT code, 20 runs (129 to 433 atoms): 29 to 138 s each on one H100.", "PBEsol stresses of the perfect crystal, for its lattice, in the DFT code (2 atoms): 5 s on 16 vCPUs (AMD EPYC).", "PBEsol single point, with a search for lower electronic states, in the DFT code, 6 runs (129 to 153 atoms): 21 to 30 s each on one H100.", "RPBE stresses of the perfect crystal, for its lattice, in the DFT code (2 atoms): 5 s on 16 vCPUs (AMD EPYC).", "RPBE single point, with a search for lower electronic states, in the DFT code, 6 runs (129 to 153 atoms): 19 to 27 s each on one H100.", "r²SCAN single point, with a search for lower electronic states, in the DFT code, 2 runs (128 to 152 atoms): 316 to 600 s each on 16 vCPUs (AMD EPYC).", "PBEsol single point, with a search for lower electronic states, in the DFT code, 2 runs (128 to 152 atoms): 151 to 347 s each on 16 vCPUs (AMD EPYC).", "RPBE single point, with a search for lower electronic states, in the DFT code, 2 runs (128 to 152 atoms): 141 to 306 s each on 16 vCPUs (AMD EPYC).", "r²SCAN relaxations of forms, paths and saddles in the DFT code, 20 runs (129 atoms): 232 to 2,541 s each on 8 vCPUs (AMD EPYC 9755).", "r²SCAN relaxation (129 atoms): 201 s on 8 vCPUs (AMD EPYC 9755).", "r²SCAN relaxation (433 atoms): 24 s on one H100."]}